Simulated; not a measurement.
{"formula": "CaPt7Sb2P2", "space_group": "I4/mmm", "property": "electric field gradients and quadrupole couplings", "method": {"name": "r²SCAN", "program": "dft", "known_error": "In our tests on 74 crystals, 83 quadrupole couplings of various elements lay typically 10% from the measured ones, and within 25% four times in five, though small ones can be far off."}, "notes": ["The gradients are for atoms at rest. Vzz is the tensor's principal value of largest size. A coupling is the size of eQVzz/h, for the isotope's tabulated quadrupole moment Q (Stone, IAEA, INDC(NDS)-0833, 2021). A site's number counts its element's sites in the structure's order.", "Spin–orbit coupling is left out, which can move the gradients at and beside Pt and Sb. In our tests it moved some heavy elements' by next to nothing, and Bi's in Bi₂Se₃ by over half."], "caution": "Some of these results are doubtful; see the notes after them.", "values": {"sites": {"Ca": {"Vzz_1e21_V_per_m2": -0.89, "asymmetry": 0.0, "isotope": "43Ca", "quadrupole_coupling_size_MHz": 0.876, "highest_NQR_line_MHz": 0.188}, "Pt1": {"Vzz_1e21_V_per_m2": null}, "Pt2": {"Vzz_1e21_V_per_m2": null}, "Pt3": {"Vzz_1e21_V_per_m2": null}, "Sb": {"Vzz_1e21_V_per_m2": -13.1, "asymmetry": 0.0, "Vzz_axis": "along c (towards a neighbouring Pt)", "isotope": "121Sb", "quadrupole_coupling_size_MHz": 172, "highest_NQR_line_MHz": 51.5}, "P": {"Vzz_1e21_V_per_m2": -2.86, "asymmetry": 0.0}}}, "structure": {"cell": {"a": 3.927, "c": 29.393}, "sites": [["Ca", "2a", 0, 0, 0], ["Pt", "2b", 0, 0, 0.5], ["Pt", "4e", 0, 0, 0.303], ["Pt", "8g", 0, 0.5, 0.0756], ["Sb", "4e", 0, 0, 0.2114], ["P", "4e", 0, 0, 0.3815]], "relaxed_in": "r²SCAN", "starting_structure": "a calculated one from the Alexandria database"}, "ground_state": {"method": "r²SCAN", "program": "dft", "energy_above_hull_meV_per_atom": 65, "magnetic_order": "none"}, "notes_on_the_results": {"notes": ["In 10²¹ V/m², Vzz comes out as −25.3 (asymmetry 0.00) at Pt1, −30.3 (asymmetry 0.00) at Pt2 and +11.7 (asymmetry 0.19) at Pt3. That isn't given as a value, since it's what is left of large parts that cancel, on which our codes have disagreed.", "By Löwdin's projections, Sb's p orbital along the axis of Vzz holds 1.11 electrons, and the two across it 1.03 each on average. These counts move charge from anions to cations, so they compare only between sites with like neighbours, and to about 0.03 electron. In our tests an imbalance of under 0.2 electron followed the gradient poorly.", "At Ca and P, a coarser mesh of k-points may change the gradient by up to a quarter, or by 0.04 × 10²¹ V/m² where it is small."]}, "run_times": {"this_property": ["r²SCAN single point with electric field gradients (12 atoms, 1,024 k-points): 13 s on 16 vCPUs (AMD EPYC).", "r²SCAN single point with electric field gradients (12 atoms, 400 k-points): 19 s on 4 vCPUs (AMD EPYC).", "r²SCAN single point (12 atoms, 400 k-points): 28 s on 4 vCPUs (AMD EPYC).", "Together these used 6.6 vCPU-minutes."]}}